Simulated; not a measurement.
{"material": "In₀.₆₂₅Ga₀.₃₇₅P/Si₀.₀₃₁₂₅Ge₀.₉₆₈₇₅ on GaAs(110)", "family": "junctions between semiconductors of different families", "design": {"substrate": "GaAs", "face": "110", "first": "In0.625Ga0.375P", "second": "Si0.03125Ge0.96875"}, "junction": "In₀.₆₂₅Ga₀.₃₇₅P/Si₀.₀₃₁₂₅Ge₀.₉₆₈₇₅ on GaAs(110)", "substrate": "GaAs", "face": "110", "method": "VASP. Each layer is strained to the substrate's lattice and relaxed in r²SCAN+rVV10. Its band edges are HSE06's, plus the shift that spin–orbit coupling gives the valence edge in r²SCAN. A superlattice of the two, relaxed in r²SCAN, lines them up. An alloy's conduction edge is the centre of its lowest unfolded valley. Its valence edge comes from the centre of its cell's three top levels, split again by the standard three-band formula, with its parents' calculated splitting under this strain and the cell's own strength of spin–orbit coupling.", "check_against_measurements": {"summary": "Against 14 measured junctions between families, the barrier for holes missed by 0.38 eV on average and by up to 0.75. Ten have germanium or its tin alloy as one side, six of them from one laboratory, and all ten steps came out too large in size. Only two join a III–V to a II–VI, and both came out about 0.2 eV too small. The other two, with silicon and copper chloride, came out 0.6 eV too small, and silicon-rich layers were left out of these rules after that was seen. Ten were measured on (001), where the offset depends on the interface's make-up, and all were calculated on (110). Barriers for electrons missed by 0.34 on average, their changes were no better than predicting none, and the gaps weren't scored.", "properties": {"barrier for holes": {"bar": "missed, with values 0.38 eV off on average against a bar of 0.34, though its error in a change is 0.17 where predicting no change has 0.49", "least_change_taken_as_resolved": "0.65 eV"}}, "failed": {"barrier for electrons": "an error in a change of 0.34 eV, against a bar of 0.17 and 0.33 for predicting no change"}}, "limits": "The atoms are at rest and the interfaces abrupt. Each layer is taken as coherent and uniform, whether or not it could be grown so. This method's gaps are mostly too small, by up to about 0.3 eV in cubic III–V compounds, 0.5 in cubic II–VI ones and 0.9 in ZnO, so it can close a narrow gap that is really open. Real interfaces between families mix and dope each other, which is left out. Against the centre of the top levels in cells of 256 atoms, in r²SCAN without spin–orbit coupling, an alloy's valence edge was mostly within 0.04 eV, but up to 0.12 too low in alloys of very unlike anions, whose highest, partly localised level lay up to 0.18 above it. The small cell also mixes the valleys, so the conduction edge can lie 0.3 eV above the cell's lowest level, and is then uncertain by about 0.1.", "definition": "A barrier is the step in energy that a carrier meets in passing from the first layer into the second, as the mean of the superlattice's two interfaces. For electrons it is the second layer's conduction edge less the first's, and for holes the first layer's valence edge less the second's.", "barriers_eV": {"HSE06": {"electrons": -0.133, "holes": -0.836}, "HSE06 with spin–orbit coupling": {"electrons": -0.133, "holes": -0.907}}, "alignment_as_calculated": "of type I, with both carriers in the second layer, though its smaller barrier is near enough to zero for the method's error to change the type", "first_layer": {"material": "In0.625Ga0.375P", "cell": "one special quasirandom structure of 32 atoms", "unstrained_a_by_Vegards_law_A": 5.716, "mean_strain_in_plane_percent": -1.14, "strain_along_growth_axis_percent": 0.77, "mean_tensile_stress_in_plane_GPa": -1.8, "mean_bond_lengths_A": {"Ga–P": 2.374, "In–P": 2.52}, "band_gap_eV": {"HSE06": 1.777, "HSE06 with spin–orbit coupling": 1.761}, "HSE06_valleys_above_conduction_edge_eV": {"Γ": [0.0], "X": [0.48, 0.48, 0.29], "Δ": [0.52, 0.52, 0.32], "L": [0.52, 0.51, 0.34, 0.34]}, "splitting_of_top_two_valence_bands_from_its_parents_under_this_strain_eV": 0.05, "small_cells_own_highest_level_above_the_valence_edge_eV": 0.019, "structure_before_relaxing": {"cell_A": [[7.992, 0.0, 0.0], [0.0, 11.302, 0.0], [0.0, 0.0, 8.139]], "symbols": ["In", "P", "In", "P", "In", "P", "In", "P", "In", "P", "In", "P", "Ga", "P", "Ga", "P", "In", "P", "In", "P", "Ga", "P", "In", "P", "Ga", "P", "In", "P", "Ga", "P", "Ga", "P"], "positions_A": [[0.0, 0.0, 1.017], [0.0, 1.413, 3.052], [1.998, 2.826, 3.052], [1.998, 4.238, 1.017], [0.0, 0.0, 5.087], [0.0, 1.413, 7.122], [1.998, 2.826, 7.122], [1.998, 4.238, 5.087], [0.0, 5.651, 1.017], [0.0, 7.064, 3.052], [1.998, 8.476, 3.052], [1.998, 9.889, 1.017], [0.0, 5.651, 5.087], [0.0, 7.064, 7.122], [1.998, 8.476, 7.122], [1.998, 9.889, 5.087], [3.996, 0.0, 1.017], [3.996, 1.413, 3.052], [5.994, 2.826, 3.052], [5.994, 4.238, 1.017], [3.996, 0.0, 5.087], [3.996, 1.413, 7.122], [5.994, 2.826, 7.122], [5.994, 4.238, 5.087], [3.996, 5.651, 1.017], [3.996, 7.064, 3.052], [5.994, 8.476, 3.052], [5.994, 9.889, 1.017], [3.996, 5.651, 5.087], [3.996, 7.064, 7.122], [5.994, 8.476, 7.122], [5.994, 9.889, 5.087]]}, "structure_after_relaxing": {"cell_A": [[7.992, 0.0, 0.0], [0.0, 11.302, 0.0], [0.0, 0.0, 8.146]], "symbols": ["In", "P", "In", "P", "In", "P", "In", "P", "In", "P", "In", "P", "Ga", "P", "Ga", "P", "In", "P", "In", "P", "Ga", "P", "In", "P", "Ga", "P", "In", "P", "Ga", "P", "Ga", "P"], "positions_A": [[-0.0, -0.048, 0.981], [-0.0, 1.4, 3.053], [2.038, 2.881, 3.098], [2.106, 4.319, 1.013], [-0.0, -0.043, 5.127], [-0.0, 1.462, 7.13], [2.038, 2.898, 7.092], [1.997, 4.435, 5.105], [-0.0, 5.72, 0.979], [-0.0, 7.0, 3.161], [2.037, 8.442, 3.088], [1.998, 9.734, 0.913], [0.0, 5.728, 5.123], [0.0, 7.162, 7.013], [2.034, 8.429, 7.089], [2.103, 9.85, 5.193], [3.996, -0.048, 0.987], [3.996, 1.278, 3.173], [5.954, 2.881, 3.098], [5.885, 4.319, 1.013], [3.996, -0.057, 5.135], [3.996, 1.34, 7.018], [5.953, 2.898, 7.092], [5.995, 4.435, 5.105], [3.996, 5.702, 0.984], [3.996, 6.891, 3.048], [5.955, 8.442, 3.088], [5.994, 9.733, 0.913], [3.996, 5.716, 5.116], [3.996, 7.052, 7.121], [5.958, 8.429, 7.089], [5.888, 9.85, 5.193]]}}, "second_layer": {"material": "Si0.03125Ge0.96875", "cell": "one special quasirandom structure of 32 atoms", "unstrained_a_by_Vegards_law_A": 5.643, "mean_strain_in_plane_percent": 0.14, "strain_along_growth_axis_percent": -0.04, "mean_tensile_stress_in_plane_GPa": 0.2, "mean_bond_lengths_A": {"Ge–Ge": 2.448, "Si–Ge": 2.409}, "band_gap_eV": {"HSE06": 0.808, "HSE06 with spin–orbit coupling": 0.72}, "HSE06_valleys_above_conduction_edge_eV": {"L": [0.0, 0.0, 0.02, 0.02], "Γ": [0.15], "Δ": [0.23, 0.23, 0.23], "X": [0.4, 0.4, 0.39]}, "splitting_of_top_two_valence_bands_from_its_parents_under_this_strain_eV": 0.011, "small_cells_own_highest_level_above_the_valence_edge_eV": 0.0, "structure_before_relaxing": {"cell_A": [[7.992, 0.0, 0.0], [0.0, 11.302, 0.0], [0.0, 0.0, 7.974]], "symbols": ["Si", "Ge", "Ge", "Ge", "Ge", "Ge", "Ge", "Ge", "Ge", "Ge", "Ge", "Ge", "Ge", "Ge", "Ge", "Ge", "Ge", "Ge", "Ge", "Ge", "Ge", "Ge", "Ge", "Ge", "Ge", "Ge", "Ge", "Ge", "Ge", "Ge", "Ge", "Ge"], "positions_A": [[0.0, 0.0, 0.997], [0.0, 1.413, 2.99], [1.998, 2.826, 2.99], [1.998, 4.238, 0.997], [0.0, 0.0, 4.984], [0.0, 1.413, 6.977], [1.998, 2.826, 6.977], [1.998, 4.238, 4.984], [0.0, 5.651, 0.997], [0.0, 7.064, 2.99], [1.998, 8.476, 2.99], [1.998, 9.889, 0.997], [0.0, 5.651, 4.984], [0.0, 7.064, 6.977], [1.998, 8.476, 6.977], [1.998, 9.889, 4.984], [3.996, 0.0, 0.997], [3.996, 1.413, 2.99], [5.994, 2.826, 2.99], [5.994, 4.238, 0.997], [3.996, 0.0, 4.984], [3.996, 1.413, 6.977], [5.994, 2.826, 6.977], [5.994, 4.238, 4.984], [3.996, 5.651, 0.997], [3.996, 7.064, 2.99], [5.994, 8.476, 2.99], [5.994, 9.889, 0.997], [3.996, 5.651, 4.984], [3.996, 7.064, 6.977], [5.994, 8.476, 6.977], [5.994, 9.889, 4.984]]}, "structure_after_relaxing": {"cell_A": [[7.992, 0.0, 0.0], [0.0, 11.302, 0.0], [0.0, 0.0, 7.977]], "symbols": ["Si", "Ge", "Ge", "Ge", "Ge", "Ge", "Ge", "Ge", "Ge", "Ge", "Ge", "Ge", "Ge", "Ge", "Ge", "Ge", "Ge", "Ge", "Ge", "Ge", "Ge", "Ge", "Ge", "Ge", "Ge", "Ge", "Ge", "Ge", "Ge", "Ge", "Ge", "Ge"], "positions_A": [[-0.0, -0.001, 0.997], [-0.0, 1.39, 2.964], [1.993, 2.818, 2.987], [1.998, 4.239, 0.997], [0.0, -0.001, 4.986], [-0.0, 1.39, 7.008], [1.993, 2.818, 6.984], [1.993, 4.232, 4.986], [0.0, 5.65, 0.997], [-0.0, 7.065, 2.992], [1.993, 8.483, 2.987], [1.97, 9.913, 0.997], [-0.0, 5.65, 4.986], [0.0, 7.065, 6.98], [1.993, 8.483, 6.985], [1.997, 9.89, 4.986], [3.996, -0.001, 0.997], [3.996, 1.414, 2.991], [5.999, 2.818, 2.987], [5.994, 4.239, 0.997], [3.996, -0.0, 4.986], [3.996, 1.414, 6.981], [5.999, 2.818, 6.984], [5.999, 4.232, 4.986], [3.996, 5.651, 0.997], [3.996, 7.071, 2.988], [5.998, 8.483, 2.987], [6.021, 9.913, 0.997], [3.996, 5.65, 4.986], [3.996, 7.071, 6.984], [5.998, 8.483, 6.985], [5.994, 9.89, 4.986]]}}, "superlattice_before_relaxing": {"cell_A": [[7.992, 0.0, 0.0], [0.0, 11.302, 0.0], [0.0, 0.0, 32.246]], "symbols": ["In", "P", "In", "P", "In", "P", "In", "P", "In", "P", "In", "P", "Ga", "P", "Ga", "P", "In", "P", "In", "P", "Ga", "P", "In", "P", "Ga", "P", "In", "P", "Ga", "P", "Ga", "P", "In", "P", "In", "P", "In", "P", "In", "P", "In", "P", "In", "P", "Ga", "P", "Ga", "P", "In", "P", "In", "P", "Ga", "P", "In", "P", "Ga", "P", "In", "P", "Ga", "P", "Ga", "P", "Si", "Ge", "Ge", "Ge", "Ge", "Ge", "Ge", "Ge", "Ge", "Ge", "Ge", "Ge", "Ge", "Ge", "Ge", "Ge", "Ge", "Ge", "Ge", "Ge", "Ge", "Ge", "Ge", "Ge", "Ge", "Ge", "Ge", "Ge", "Ge", "Ge", "Ge", "Ge", "Si", "Ge", "Ge", "Ge", "Ge", "Ge", "Ge", "Ge", "Ge", "Ge", "Ge", "Ge", "Ge", "Ge", "Ge", "Ge", "Ge", "Ge", "Ge", "Ge", "Ge", "Ge", "Ge", "Ge", "Ge", "Ge", "Ge", "Ge", "Ge", "Ge", "Ge", "Ge"], "positions_A": [[7.992, 11.254, 0.981], [7.992, 1.4, 3.053], [2.038, 2.881, 3.098], [2.106, 4.319, 1.013], [7.992, 11.259, 5.127], [0.0, 1.462, 7.13], [2.038, 2.898, 7.092], [1.997, 4.435, 5.105], [7.992, 5.72, 0.979], [0.0, 7.0, 3.161], [2.037, 8.442, 3.088], [1.998, 9.734, 0.913], [0.0, 5.728, 5.123], [0.0, 7.162, 7.013], [2.034, 8.429, 7.089], [2.103, 9.85, 5.193], [3.996, 11.254, 0.987], [3.996, 1.278, 3.173], [5.954, 2.881, 3.098], [5.885, 4.319, 1.013], [3.996, 11.245, 5.135], [3.996, 1.34, 7.018], [5.953, 2.898, 7.092], [5.995, 4.435, 5.105], [3.996, 5.702, 0.984], [3.996, 6.891, 3.048], [5.955, 8.442, 3.088], [5.994, 9.733, 0.913], [3.996, 5.716, 5.116], [3.996, 7.052, 7.121], [5.958, 8.429, 7.089], [5.888, 9.85, 5.193], [7.992, 11.254, 9.127], [7.992, 1.4, 11.198], [2.038, 2.881, 11.244], [2.106, 4.319, 9.159], [7.992, 11.259, 13.273], [0.0, 1.462, 15.275], [2.038, 2.898, 15.238], [1.997, 4.435, 13.251], [7.992, 5.72, 9.125], [0.0, 7.0, 11.307], [2.037, 8.442, 11.234], [1.998, 9.734, 9.059], [0.0, 5.728, 13.269], [0.0, 7.162, 15.159], [2.034, 8.429, 15.235], [2.103, 9.85, 13.339], [3.996, 11.254, 9.133], [3.996, 1.278, 11.319], [5.954, 2.881, 11.244], [5.885, 4.319, 9.159], [3.996, 11.245, 13.281], [3.996, 1.34, 15.164], [5.953, 2.898, 15.238], [5.995, 4.435, 13.251], [3.996, 5.702, 9.13], [3.996, 6.891, 11.194], [5.955, 8.442, 11.234], [5.994, 9.733, 9.059], [3.996, 5.716, 13.262], [3.996, 7.052, 15.267], [5.958, 8.429, 15.235], [5.888, 9.85, 13.339], [7.992, 11.301, 17.289], [-0.0, 1.39, 19.255], [1.993, 2.818, 19.279], [1.998, 4.239, 17.289], [0.0, 11.301, 21.278], [7.992, 1.39, 23.3], [1.993, 2.818, 23.276], [1.993, 4.232, 21.278], [0.0, 5.65, 17.289], [7.992, 7.065, 19.283], [1.993, 8.483, 19.279], [1.97, 9.913, 17.289], [7.992, 5.65, 21.278], [0.0, 7.065, 23.272], [1.993, 8.483, 23.276], [1.997, 9.89, 21.278], [3.996, 11.301, 17.289], [3.996, 1.414, 19.283], [5.999, 2.818, 19.279], [5.994, 4.239, 17.289], [3.996, 11.302, 21.278], [3.996, 1.414, 23.273], [5.999, 2.818, 23.276], [5.999, 4.232, 21.278], [3.996, 5.651, 17.289], [3.996, 7.071, 19.279], [5.998, 8.483, 19.279], [6.021, 9.913, 17.289], [3.996, 5.65, 21.278], [3.996, 7.071, 23.276], [5.998, 8.483, 23.276], [5.994, 9.89, 21.278], [7.992, 11.301, 25.266], [-0.0, 1.39, 27.233], [1.993, 2.818, 27.256], [1.998, 4.239, 25.266], [0.0, 11.301, 29.255], [7.992, 1.39, 31.277], [1.993, 2.818, 31.253], [1.993, 4.232, 29.255], [0.0, 5.65, 25.266], [7.992, 7.065, 27.261], [1.993, 8.483, 27.256], [1.97, 9.913, 25.266], [7.992, 5.65, 29.255], [0.0, 7.065, 31.249], [1.993, 8.483, 31.254], [1.997, 9.89, 29.255], [3.996, 11.301, 25.266], [3.996, 1.414, 27.26], [5.999, 2.818, 27.256], [5.994, 4.239, 25.266], [3.996, 11.302, 29.255], [3.996, 1.414, 31.25], [5.999, 2.818, 31.253], [5.999, 4.232, 29.255], [3.996, 5.651, 25.266], [3.996, 7.071, 27.257], [5.998, 8.483, 27.256], [6.021, 9.913, 25.266], [3.996, 5.65, 29.255], [3.996, 7.071, 31.253], [5.998, 8.483, 31.254], [5.994, 9.89, 29.255]]}, "superlattice_after_relaxing": {"cell_A": [[7.992, 0.0, 0.0], [0.0, 11.302, 0.0], [0.0, 0.0, 32.246]], "symbols": ["In", "P", "In", "P", "In", "P", "In", "P", "In", "P", "In", "P", "Ga", "P", "Ga", "P", "In", "P", "In", "P", "Ga", "P", "In", "P", "Ga", "P", "In", "P", "Ga", "P", "Ga", "P", "In", "P", "In", "P", "In", "P", "In", "P", "In", "P", "In", "P", "Ga", "P", "Ga", "P", "In", "P", "In", "P", "Ga", "P", "In", "P", "Ga", "P", "In", "P", "Ga", "P", "Ga", "P", "Si", "Ge", "Ge", "Ge", "Ge", "Ge", "Ge", "Ge", "Ge", "Ge", "Ge", "Ge", "Ge", "Ge", "Ge", "Ge", "Ge", "Ge", "Ge", "Ge", "Ge", "Ge", "Ge", "Ge", "Ge", "Ge", "Ge", "Ge", "Ge", "Ge", "Ge", "Ge", "Si", "Ge", "Ge", "Ge", "Ge", "Ge", "Ge", "Ge", "Ge", "Ge", "Ge", "Ge", "Ge", "Ge", "Ge", "Ge", "Ge", "Ge", "Ge", "Ge", "Ge", "Ge", "Ge", "Ge", "Ge", "Ge", "Ge", "Ge", "Ge", "Ge", "Ge", "Ge"], "positions_A": [[7.992, 11.258, 0.972], [7.992, 1.268, 3.123], [2.036, 2.736, 3.101], [2.096, 4.141, 0.962], [7.992, 11.099, 5.171], [-0.0, 1.31, 7.169], [2.036, 2.751, 7.092], [1.996, 4.298, 5.107], [7.992, 5.583, 1.019], [-0.0, 6.846, 3.205], [2.039, 8.29, 3.092], [1.999, 9.721, 0.99], [-0.0, 5.593, 5.174], [0.0, 7.016, 7.067], [2.033, 8.285, 7.113], [2.106, 9.692, 5.21], [3.996, 11.265, 1.03], [3.996, 1.154, 3.27], [5.955, 2.736, 3.101], [5.896, 4.141, 0.962], [3.996, 11.092, 5.196], [3.996, 1.192, 7.071], [5.956, 2.751, 7.092], [5.995, 4.298, 5.107], [3.996, 5.556, 1.003], [3.996, 6.721, 3.079], [5.953, 8.29, 3.092], [5.993, 9.721, 0.99], [3.996, 5.578, 5.158], [3.996, 6.911, 7.158], [5.959, 8.285, 7.113], [5.886, 9.692, 5.21], [7.992, 11.118, 9.181], [7.992, 1.273, 11.252], [2.039, 2.751, 11.254], [2.106, 4.172, 9.163], [7.992, 11.112, 13.311], [-0.0, 1.265, 15.378], [2.024, 2.779, 15.312], [1.995, 4.273, 13.278], [7.992, 5.57, 9.175], [-0.0, 6.848, 11.363], [2.037, 8.287, 11.234], [1.998, 9.596, 9.077], [-0.0, 5.572, 13.33], [-0.0, 7.042, 15.227], [2.01, 8.394, 15.277], [2.099, 9.712, 13.318], [3.996, 11.116, 9.188], [3.996, 1.15, 11.365], [5.953, 2.751, 11.254], [5.885, 4.172, 9.163], [3.996, 11.1, 13.314], [3.996, 1.203, 15.213], [5.967, 2.779, 15.312], [5.996, 4.273, 13.278], [3.996, 5.553, 9.155], [3.996, 6.735, 11.218], [5.955, 8.287, 11.234], [5.994, 9.596, 9.077], [3.996, 5.566, 13.291], [3.996, 7.023, 15.232], [5.981, 8.394, 15.277], [5.893, 9.712, 13.318], [7.992, 11.332, 17.263], [-0.0, 1.511, 19.188], [1.989, 2.96, 19.272], [2.005, 4.398, 17.311], [0.0, 11.457, 21.238], [7.992, 1.54, 23.263], [1.995, 2.964, 23.278], [1.994, 4.357, 21.276], [0.0, 5.796, 17.249], [7.992, 7.223, 19.243], [1.99, 8.635, 19.277], [1.96, 9.927, 17.21], [7.992, 5.775, 21.221], [0.0, 7.203, 23.215], [1.995, 8.623, 23.255], [1.996, 10.046, 21.264], [3.996, 11.311, 17.235], [3.996, 1.547, 19.183], [6.003, 2.96, 19.272], [5.986, 4.398, 17.311], [3.996, 11.456, 21.212], [3.996, 1.559, 23.223], [5.996, 2.964, 23.278], [5.997, 4.357, 21.276], [3.996, 5.802, 17.268], [3.996, 7.244, 19.248], [6.002, 8.635, 19.277], [6.031, 9.927, 17.21], [3.996, 5.778, 21.227], [3.996, 7.206, 23.233], [5.997, 8.623, 23.255], [5.995, 10.046, 21.264], [7.992, 11.441, 25.216], [0.0, 1.517, 27.183], [1.989, 2.954, 27.249], [1.998, 4.386, 25.264], [0.0, 11.452, 29.215], [7.992, 1.567, 31.198], [2.018, 2.942, 31.193], [1.999, 4.401, 29.229], [0.0, 5.799, 25.22], [7.992, 7.214, 27.211], [1.989, 8.636, 27.253], [1.969, 10.054, 25.249], [7.992, 5.806, 29.2], [0.0, 7.168, 31.213], [2.019, 8.53, 31.222], [2.004, 10.036, 29.27], [3.996, 11.441, 25.214], [3.996, 1.553, 27.207], [6.002, 2.954, 27.249], [5.994, 4.386, 25.264], [3.996, 11.449, 29.204], [3.996, 1.526, 31.204], [5.974, 2.942, 31.193], [5.993, 4.401, 29.229], [3.996, 5.801, 25.242], [3.996, 7.233, 27.23], [6.002, 8.636, 27.253], [6.023, 10.054, 25.249], [3.996, 5.81, 29.221], [3.996, 7.087, 31.309], [5.973, 8.53, 31.222], [5.988, 10.036, 29.27]]}, "run_times": ["r²SCAN+rVV10 relaxation of a strained layer in VASP, 2 runs (32 atoms): 1,379 to 2,545 s each on 16 vCPUs (AMD EPYC).", "r²SCAN and HSE06 levels of a strained layer in VASP, 2 runs (32 atoms): 1,331 to 3,695 s each on 16 vCPUs (AMD EPYC).", "r²SCAN levels of a strained layer, without and with spin–orbit coupling, in VASP, 2 runs (32 atoms): 604 to 859 s each on 16 vCPUs (AMD EPYC, Intel Xeon).", "r²SCAN relaxation of the superlattice in VASP (128 atoms): 4,288 s on 60 vCPUs (AMD EPYC)."]}